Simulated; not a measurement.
{"formula": "YScPd4Al2", "space_group": "P-6m2", "property": "relaxed structure and formation energy", "method": {"name": "r²SCAN", "program": "dft", "known_error": "On alloys and other crystals with few anions or none in our tests, it missed measured formation enthalpies by 0.05 eV per atom and volumes by 1.5% on average. Its competing phases and elements may have used any of our builds. Put on one zero, their energies agreed within 0.13 meV per atom in nine of ten, but about one magnetic run in fifty ended in another state."}, "notes": ["A learned potential took the relaxation's first steps, and DFT finished it. No distortion of lower symmetry was looked for, except any that an order of spins or orbitals brings, so the crystal may be unstable against one.", "The hull is built from a list of measured and predicted phases of these elements, in the same method. Most of those were relaxed by a learned potential and then loosely by DFT, which in a few left the potential's cell as it was.", "In our tests the cohesive energies of 22 transition metals missed by 0.4 eV per atom on average, and a compound carries its elements' errors in proportion.", "The states at the Fermi level are averaged over about 0.1 eV.", "A label such as Pd1 counts that element's sites, in the structure's order.", "Our list of phases has no other structure of this formula, so none was compared."], "structure": {"cell": {"a": 4.303, "c": 8.899}, "sites": [["Y", "1a", 0, 0, 0], ["Sc", "1d", "1/3", "2/3", 0.5], ["Pd", "2g", 0, 0, 0.3405], ["Pd", "2h", "1/3", "2/3", 0.1783], ["Al", "2i", "2/3", "1/3", 0.2629]], "relaxed_in": "r²SCAN", "before_relaxation": {"source": "a calculated one from the Open Quantum Materials Database", "space_group": "P-6m2", "cell": {"a": 4.317, "c": 8.965}, "sites": [["Y", "1a", 0, 0, 0], ["Sc", "1d", "1/3", "2/3", 0.5], ["Pd", "2g", 0, 0, 0.3408], ["Pd", "2h", "1/3", "2/3", 0.1767], ["Al", "2i", "2/3", "1/3", 0.2617]]}}, "values": {"formation_energy_eV_per_atom": -0.941, "energy_above_hull_meV_per_atom": 23, "cohesive_energy_eV_per_atom": 4.91, "band_gap_eV": 0.0, "states_at_fermi_level_per_eV_per_atom": 0.57, "unenhanced_sommerfeld_coefficient_mJ_per_K2_per_mol_of_atoms": 1.33, "density_g_per_cm3": 7.14, "volume_Å3_per_atom": 17.84, "magnetic_order": "none", "dimensions_of_bonding": 3, "is_polar": false, "nearest_neighbours_Å": {"Pd–Al": 2.58, "Sc–Pd": 2.86, "Y–Pd": 2.95}, "neighbours": {"Y": "8 Pd (6 at 2.95 and 2 at 3.03 Å) and 6 Al at 3.41 Å", "Sc": "8 Pd at 2.86 Å and 6 Al at 3.26 Å", "Pd1": "3 Al at 2.58 Å, 4 Pd (1 at 2.84 and 3 at 2.87 Å), 3 Sc at 2.86 Å and 1 Y at 3.03 Å", "Pd2": "3 Al at 2.60 Å, 1 Sc at 2.86 Å, 4 Pd (3 at 2.87 and 1 at 3.17 Å) and 3 Y at 2.95 Å", "Al": "6 Pd (3 at 2.58 and 3 at 2.60 Å), 3 Sc at 3.26 Å and 3 Y at 3.41 Å"}, "lowest_mixture_of_other_formulas": [{"formula": "ScPd2Al", "space_group": "Fm-3m", "share_of_atoms": 0.5, "formation_energy_eV_per_atom": -0.965, "structure_is_from": "the Materials Project"}, {"formula": "YPd2Al", "space_group": "P6_3/mmc", "share_of_atoms": 0.5, "formation_energy_eV_per_atom": -0.962, "structure_is_from": "the Materials Project"}], "energy_above_that_mixture_meV_per_atom": 23}, "notes_on_the_results": {"notes": ["The formation energy is relative to hcp Y (ferromagnetic in r²SCAN, unlike the real metal; the moments lower that metal by about 40 meV per Y atom), hcp Sc (ferromagnetic in r²SCAN, unlike the real metal; the moments lower that metal by about 40 meV per Sc atom), fcc Pd (ferromagnetic in r²SCAN, unlike the real metal; the moments lower that metal by about 10 meV per Pd atom) and fcc Al.", "No lower state came from starting with parallel spins."]}, "run_times": {"relaxation_and_ground_state": ["The learned potential PET-MAD, first guess at the structure, which DFT may not use (8 atoms): 20 s on 4 vCPUs (AMD EPYC).", "r²SCAN single point, 5 runs (8 atoms): from 9 s (81 k-points, spin-polarised) to 17 s (256 k-points, spin-polarised, light settings) on 4 vCPUs (AMD EPYC), summing to 69 s.", "r²SCAN relaxation (8 atoms, 405 k-points, 5 steps): 20 s on 4 vCPUs (AMD EPYC).", "r²SCAN relaxation (8 atoms, 864 k-points, 4 steps): 16 s on 16 vCPUs (AMD EPYC).", "r²SCAN single point with band energies (8 atoms, 405 k-points, bands at 147 k-points): 34 s on 4 vCPUs (AMD EPYC).", "Together these used 14 vCPU-minutes."]}}